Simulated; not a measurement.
{"formula": "Sr2NiSn8", "space_group": "P4/mmm", "property": "plasma frequency and Fermi velocity", "method": {"name": "r²SCAN", "program": "The DFT code and BoltzTraP2 26.3.1", "known_error": "In our tests on 28 metals, its plasma frequencies missed the measured ones by 13% in the median and were mostly too high, most of all in the magnets Fe and FeSn, at 1.7 and 2.6 times the measured."}, "notes": ["BoltzTraP2 interpolated the bands from 8526 irreducible k-points. The sums over the Fermi surface are at 300 K, without spin–orbit coupling. The plasma frequency is Drude's, unscreened. All electrons are taken to have one mean free path λ, which isn't calculated. Correlations that make electrons heavier are left out.", "The remaining notes are on the crystal's structure and ground state.", "r²SCAN puts grey tin, the reference for Sn, about 0.1 eV per atom too far below white tin, the metal (against the real difference in Mehl et al., arXiv:2010.07168). So a metal's formation energy can be about 0.1 eV too high for each Sn atom, as our fit to measured intermetallics also finds, with a wide scatter. That changes its energy above the hull only where elemental Sn is a competing phase."], "caution": "Some of these results are doubtful; see the notes after them.", "values": {"plasma_frequency_eV": 3.96, "rms_fermi_velocity_1e5_m_per_s": 6.38, "resistivity_times_mean_free_path_1e-16_ohm_m2": 22.0, "lowest_plasma_frequency_eV": 3.95, "highest_plasma_frequency_eV": 3.96, "resistivity_times_mean_free_path_along_best_axis_1e-16_ohm_m2": 21.2, "resistivity_times_mean_free_path_along_worst_axis_1e-16_ohm_m2": 22.5}, "structure": {"cell": {"a": 4.752, "c": 12.717}, "sites": [["Sr", "2g", 0, 0, 0.3057], ["Ni", "1a", 0, 0, 0], ["Sn", "2e", 0, 0.5, 0.5], ["Sn", "2h", 0.5, 0.5, 0.31], ["Sn", "4i", 0, 0.5, 0.1157]], "relaxed_in": "r²SCAN", "starting_structure": "a calculated one from the Alexandria database"}, "ground_state": {"method": "r²SCAN", "program": "dft", "energy_above_hull_meV_per_atom": 115, "magnetic_order": "none"}, "notes_on_the_results": {"notes": ["The plasma frequency is 3.95 eV in the ab plane and 3.96 along c, with a root mean square of 3.96. On their own k-mesh, these sums have 0.38 states per eV and atom at the Fermi level.", "The resistivity times λ is 22.5 × 10⁻¹⁶ Ω m² in the ab plane and 21.2 along c, with a harmonic mean of 22.0.", "These figures aren't quite converged: between the two densest k-meshes that were used, the lowest, the middle and the highest plasma frequency differ by 0.17, 0.17 and 0.02 eV, and their root mean square by 3%."]}, "run_times": {"this_property": ["r²SCAN single point with band energies (11 atoms, 144 k-points, bands at 40 k-points): 32 s on 4 vCPUs (Intel Xeon).", "r²SCAN single point with band energies, 17 runs (11 atoms, 144 k-points): from 7 s (bands at 84 k-points) to 1.7 min (bands at 1,575 k-points) on 16 vCPUs, summing to 14 min.", "BoltzTraP2, band interpolation and Boltzmann transport, 6 runs (11 atoms, 6 bands): from 3 s (40 irreducible k-points) to 1.9 min (3,150 irreducible k-points) on 4 vCPUs, summing to 2.5 min.", "BoltzTraP2, band interpolation and Boltzmann transport (11 atoms, 6 bands, 8,526 irreducible k-points): 5.3 min on 32 vCPUs (Intel Xeon).", "Together these used 6.7 vCPU-hours."]}}